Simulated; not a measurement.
{"formula": "BaMnIrO6", "space_group": "P312", "property": "orbital make-up of the electronic states", "method": {"name": "r²SCAN+U (U = 1.7 eV on Mn), with Löwdin's projections of the states", "program": "our DFT code", "known_error": "In our tests on eleven compounds of Cr to Ni, VASP's U, which acts on other orbitals than our DFT code's, gave the d states 1 to 9 points more of the valence edge, in one made the lowest empty state another band's, and moved the d states' centre up by up to 0.4 eV and the anion's p down by up to 0.6 in the five where those were compared, while another choice of orbitals often changes a share by 10 to 60% of itself."}, "notes": ["Our DFT code projects the states on free atoms' orbitals, made orthogonal by Löwdin's method, and our own script averages over energy, so counts and shares are approximate.", "A shell's centre is the mean energy of the middle 80% of its filled states, over all its element's atoms, and its marks are the means around their 10% and 90% points. Its count includes its share of the bonds, so a formally empty shell has one too.", "What a shell has below the lowest energy that is counted, as in the 2s bands of N, O and F, is left out, so its count can be short.", "Energies are from the valence-band top, and states are counted down to −12 eV, or −17 for Ba 5p. A shell may have gaps between its marks, so its centre is a mean and needn't be a level. Weight in a distant band can pull a mark far out, and the centre too.", "The U lowers the filled states of the shell that it acts on and raises the empty ones, so these figures depend on its size.", "The shares of the highest filled and the lowest empty state are means over any states that are degenerate with them. Those within 0.3 eV can differ, since a flatter band nearby can outweigh that state.", "The rest of the states lies in shells that aren't named, such as most elements' outer s, or in no orbital, as between the atoms. Most metals' empty p shells aren't projected on, so their neighbours' counts and shares take in part of that weight.", "The empty d shell of Ba is projected on for the shares, and not for the counts.", "The d shell of Ba is wide enough to take in part of the neighbours' states, so its weight in the filled states can be too high.", "These states are calculated without spin–orbit coupling, which would split Ba 5p and Ir 5d.", "The remaining notes are on the crystal's structure and ground state.", "The magnetic orders were compared without spin–orbit coupling, which is strong on Ir, and can change which is lowest.", "r²SCAN+U can choose the wrong magnetic order, or give one to a crystal that really has none."], "caution": "The crystal's structure or ground state is in some doubt; see the notes after the results.", "structure": {"cell": {"a": 5.111, "c": 5.752}, "sites": [["Ba", "1a", 0, 0, 0], ["Mn", "1d", "1/3", "2/3", 0.5], ["Ir", "1f", "2/3", "1/3", 0.5], ["O", "6l", 0.0043, 0.384, 0.6838]], "relaxed_in": "r²SCAN+U (U = 1.7 eV on Mn)", "starting_structure": "a calculated one from the Alexandria database"}, "values": {"filled_shells": {"Ba 5p": {"electrons_per_atom": 5.9, "centre_eV": -11.01, "lower_mark_eV": -11.1, "upper_mark_eV": -9.7}, "Mn 3d": {"electrons_per_atom": 4.8, "centre_eV": -4.32, "lower_mark_eV": -6.4, "upper_mark_eV": -1.7}, "Ir 5d": {"electrons_per_atom": 6.1, "centre_eV": -5.02, "lower_mark_eV": -6.8, "upper_mark_eV": -0.5}, "O 2p": {"electrons_per_atom": 4.9, "centre_eV": -3.33, "lower_mark_eV": -6.4, "upper_mark_eV": -1.1}}, "shares_within_0.3_eV_of_the_valence_band_top_percent": {"O 2p": 60, "Ir 5d": 35, "Mn 3d": 2, "Ba 5d": 1, "the rest": 2}, "shares_within_0.3_eV_of_the_conduction_band_bottom_percent": {"Ir 5d": 47, "O 2p": 44, "Mn 3d": 5, "Ba 5d": 2, "the rest": 3}, "shares_of_the_highest_filled_state_percent": {"O 2p": 64, "Ir 5d": 33, "Ba 5d": 1, "the rest": 2}, "shares_of_the_lowest_empty_state_percent": {"Ir 5d": 53, "O 2p": 37, "Ba 5d": 4, "Mn 3d": 2, "the rest": 5}}, "ground_state": {"method": "r²SCAN+U", "program": "our DFT code", "energy_above_hull_meV_per_atom": 0, "magnetic_order": "antiferromagnetic"}, "notes_on_the_results": {"notes": ["The highest energy at which Ba 5p holds most of the states is −10.75 eV, and the next band begins 3.80 eV above that.", "The remaining notes are on the crystal's structure and ground state.", "The crystal has moments on Ir, which has no U, and in our tests on such compounds the gap in r²SCAN+U was typically a third of HSE06's."]}, "run_times": {"this_property": ["Our DFT code, r²SCAN+U single point with density of states, 2 runs (18 atoms, 147 k-points, 845-point k-mesh for the density of states, spin-polarised): 38 to 49 s each on 16 vCPUs (AMD EPYC).", "Of these, the runs added for the analysis of the shells (methods run: r²SCAN+U) used 10 vCPU-minutes.", "Of these, the runs added for the analysis of the band edges (methods run: r²SCAN+U) used 13 vCPU-minutes.", "A calculation may also rest on runs that weren't added for it."]}}